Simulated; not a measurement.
{"formula": "CaSeO3", "space_group": "P2_1/c", "property": "band gap", "method": {"name": "HSE06, without phonons or spin–orbit coupling, but for the values that name the coupling", "program": "dft", "known_error": "In our tests on crystals other than halides to which it gave 4 to 6 eV, HSE06 missed 14 measured band gaps by 0.4 eV on average, nearly always too narrow, and 28 edges of absorption by as much, either way."}, "notes": ["HSE06's band edges were sought on its k-mesh, at points where the ground state's bands lie at or near their edges, and where its own levels pointed to a narrower gap. So a place that symmetry doesn't fix is usually taken from those bands, and is only rough.", "Coordinates of k are in the reciprocal axes of the conventional cell.", "The remaining notes are on the crystal's structure and ground state.", "A crystal with this formula and space group has been made, but this one began from another, predicted structure, and needn't have the same arrangement of atoms."], "structure": {"cell": {"a": 6.287, "b": 6.371, "c": 8.251, "beta": 101.25}, "sites": [["Ca", "4e", 0.0617, 0.1574, 0.2021], ["Se", "4e", 0.3189, 0.6593, 0.0987], ["O", "4e", 0.0952, 0.6761, 0.5817], ["O", "4e", 0.2399, 0.0254, 0.7241], ["O", "4e", 0.2611, 0.5565, 0.9071]], "relaxed_in": "r²SCAN+rVV10", "starting_structure": "a calculated one from the Alexandria database"}, "values": {"band_gap_eV": 5.66, "gap_type": "indirect", "valence_top_at": "zone-boundary point k = (0.5, 0, 0)", "conduction_bottom_at": "Γ", "least_direct_gap_eV": 5.95, "least_direct_gap_at": "near k = (0.38, 0, −0.01)", "band_gap_with_spin_orbit_eV": 5.66}, "ground_state": {"method": "r²SCAN+rVV10", "program": "dft", "energy_above_hull_meV_per_atom": 57, "band_gap_eV": 4.55, "magnetic_order": "none"}, "notes_on_the_results": {"notes": ["Spin–orbit coupling doesn't change the gap in r²SCAN on this structure, and so is taken not to change HSE06's.", "The remaining notes are on the crystal's structure and ground state.", "The crystal lies 57 meV per atom above another structure of this formula, one from the Materials Project in space group P2_1/c too but with its atoms arranged differently."]}, "run_times": {"this_property": ["HSE06 single point with band energies (20 atoms, 18 k-points, bands at 7 k-points): 16 s on 16 vCPUs (AMD EPYC).", "r²SCAN single point (20 atoms, 30 k-points): 12 s on 4 vCPUs (AMD EPYC).", "r²SCAN single point (20 atoms, 120 k-points): 11 s on 16 vCPUs (AMD EPYC).", "r²SCAN single point with band energies (20 atoms, 30 k-points, bands at 74 k-points): 16 s on 16 vCPUs (AMD EPYC).", "r²SCAN single point with band energies, 2 runs (20 atoms, 30 k-points): 17 s (bands at 20 k-points) and 19 s (bands at 21 k-points) on 4 vCPUs (AMD EPYC).", "r²SCAN+SOC single point with band energies (20 atoms, 30 k-points, with a search for the band edges over many further k-points): 17 s on 16 vCPUs (AMD EPYC).", "Together these used 19 vCPU-minutes.", "Of these, the runs added for a study of the band edges with spin–orbit coupling (methods run: r²SCAN, r²SCAN+SOC) used 15 vCPU-minutes.", "A calculation may also rest on runs that weren't added for it."]}}